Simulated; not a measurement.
{"formula": "CaLa2F8", "space_group": "C2/m", "property": "band gap", "method": {"name": "HSE06, without phonons or spin–orbit coupling, but for the values that name the coupling", "program": "dft"}, "structure": {"cell": {"a": 14.123, "b": 4.007, "c": 5.624, "beta": 111.75}, "sites": [["Ca", "2a", 0, 0, 0], ["La", "4i", 0.3327, 0, 0.3287], ["F", "4i", 0.0959, 0, 0.4321], ["F", "4i", 0.1662, 0, 0.9574], ["F", "4i", 0.2879, 0, 0.6953], ["F", "4i", 0.4791, 0, 0.2151]], "relaxed_in": "r²SCAN", "starting_structure": "a calculated one from the Alexandria database"}, "values": {"band_gap_eV": 9.7, "gap_type": "direct", "valence_top_at": "Γ", "conduction_bottom_at": "Γ", "least_direct_gap_eV": 9.7, "band_gap_with_spin_orbit_eV": 9.66}, "ground_state": {"method": "r²SCAN", "program": "dft", "energy_above_hull_meV_per_atom": 32, "band_gap_eV": 7.04, "magnetic_order": "none"}, "notes_on_the_results": {"notes": ["The gap with spin–orbit coupling is HSE06's, less the 0.04 eV that the coupling takes from the gap in r²SCAN on this structure."], "on_the_method": {"known_error": "In our tests on 19 halides to which it gave over 6 eV, HSE06 was 2 eV narrower than the measured gap on average."}}, "run_times": {"this_property": ["HSE06 single point with band energies (11 atoms, 50 k-points, bands at 5 k-points): 24 s on 16 vCPUs (AMD EPYC).", "r²SCAN+SOC single point with band energies (11 atoms, 64 k-points, with a search for the band edges over many further k-points): 14 s on 16 vCPUs (AMD EPYC).", "Together these used 10 vCPU-minutes.", "Of these, the runs added for a study of the band edges with spin–orbit coupling (methods run: r²SCAN+SOC) used 3.7 vCPU-minutes.", "A calculation may also rest on runs that weren't added for it."]}}